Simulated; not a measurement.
{"formula": "YZn12", "space_group": "I4/mmm", "property": "electric field gradients and quadrupole couplings", "method": {"name": "r²SCAN", "program": "dft", "known_error": "In our tests on 74 crystals, 83 quadrupole couplings of various elements lay typically 10% from the measured ones, and within 25% four times in five, though small ones can be far off."}, "notes": ["The gradients are for atoms at rest. Vzz is the tensor's principal value of largest size. A coupling is the size of eQVzz/h, for the isotope's tabulated quadrupole moment Q (Stone, IAEA, INDC(NDS)-0833, 2021). A site's number counts its element's sites in the structure's order."], "caution": "Some of these results are doubtful; see the notes after them.", "structure": {"cell": {"a": 8.769, "c": 5.099}, "sites": [["Y", "2a", 0, 0, 0], ["Zn", "8f", 0.25, 0.25, 0.25], ["Zn", "8i", 0.3546, 0, 0], ["Zn", "8j", 0.2821, 0.5, 0]], "relaxed_in": "r²SCAN", "starting_structure": "a measured one from the Crystallography Open Database"}, "values": {"sites": {"Y": {"Vzz_1e21_V_per_m2": null}, "Zn1": {"Vzz_1e21_V_per_m2": 1.56, "asymmetry": 0.79, "Vzz_axis": "at right angles to c", "isotope": "67Zn", "quadrupole_coupling_size_MHz": 4.6, "highest_NQR_line_MHz": 1.26}, "Zn2": {"Vzz_1e21_V_per_m2": -3.57, "asymmetry": 0.76, "Vzz_axis": "at right angles to c (towards a neighbouring Zn)", "isotope": "67Zn", "quadrupole_coupling_size_MHz": 10.5, "highest_NQR_line_MHz": 2.9}, "Zn3": {"Vzz_1e21_V_per_m2": 1.95, "asymmetry": 0.27, "Vzz_axis": "at right angles to c", "isotope": "67Zn", "quadrupole_coupling_size_MHz": 5.76, "highest_NQR_line_MHz": 1.7}}}, "ground_state": {"method": "r²SCAN", "program": "dft", "energy_above_hull_meV_per_atom": 0, "magnetic_order": "none"}, "notes_on_the_results": {"notes": ["In 10²¹ V/m², Vzz comes out as +0.45 (asymmetry 0.00) at Y. That isn't given as a value, since it changes much with the k-points.", "At Zn1, a coarser mesh of k-points changes the gradient by 6%.", "At Zn3, a coarser mesh of k-points changes the gradient by 9%."]}, "run_times": {"this_property": ["r²SCAN single point with electric field gradients (13 atoms, 1,215 k-points): 26 s on 16 vCPUs (Intel Xeon).", "r²SCAN single point with electric field gradients (13 atoms, 500 k-points): 56 s on 4 vCPUs (Intel Xeon).", "Together these used 11 vCPU-minutes."]}}